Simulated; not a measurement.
{"formula": "CoV3(PO4)6", "space_group": "P1", "property": "relaxed structure and formation energy", "method": {"name": "r²SCAN+U (U = 2.3 eV on Co and 1 eV on V)", "program": "dft", "known_error": "On oxides and halides with a U in our tests, it missed measured formation enthalpies by 0.03 eV per atom and volumes by 1% on average. Its competing phases and elements may have used any of our builds. Put on one zero, their energies agreed within 0.13 meV per atom in nine of ten, but about one magnetic run in fifty ended in another state."}, "notes": ["A learned potential took the relaxation's first steps, and DFT finished it. No distortion of lower symmetry was looked for, except any that an order of spins or orbitals brings, so the crystal may be unstable against one.", "The hull is built from a list of measured and predicted phases of these elements, in the same method. Most of those were relaxed by a learned potential and then loosely by DFT, which in a few left the potential's cell as it was.", "The energies of the metals with a U, and of O₂, F₂ and Cl₂, each have a shift that is fitted to measured formation enthalpies.", "A label such as V1 counts that element's sites, in the structure's order.", "The formation energy is relative to Co's fitted energy, V's fitted energy, black P (measured enthalpies usually start from red P or else from white P, which lies higher) and O₂'s fitted energy.", "In our tests on oxides, the gap in r²SCAN with a U missed measured ones by 0.5 eV on average, and was about as often too wide as too narrow.", "r²SCAN+U can choose the wrong magnetic order, or give one to a crystal that really has none.", "With a U, an order of the d orbitals can distort a crystal far more than it really does."], "caution": "Some of these results are doubtful; see the notes after them.", "structure": {"cell": {"a": 8.278, "b": 8.296, "c": 8.602, "alpha": 90.29, "beta": 118.54, "gamma": 119.84}, "sites": [["Co", "1a", 0, 0, 0], ["V", "1a", 0.4327, 0.7184, 0.1492], ["V", "1a", 0.4426, 0.2241, 0.6615], ["V", "1a", 0.9951, 0.4992, 0.4933], ["P", "1a", 0.2097, 0.827, 0.3224], ["P", "1a", 0.2241, 0.8933, 0.8285], ["P", "1a", 0.4943, 0.6087, 0.8259], ["P", "1a", 0.499, 0.3895, 0.323], ["P", "1a", 0.9363, 0.1126, 0.322], ["P", "1a", 0.9376, 0.3344, 0.8248], ["O", "1a", 0.0292, 0.831, 0.1606], ["O", "1a", 0.0497, 0.8794, 0.8534], ["O", "1a", 0.0969, 0.6293, 0.3565], ["O", "1a", 0.1092, 0.7381, 0.6478], ["O", "1a", 0.1216, 0.5282, 0.9887], ["O", "1a", 0.1448, 0.1576, 0.5031], ["O", "1a", 0.2673, 0.5339, 0.6476], ["O", "1a", 0.3291, 0.2031, 0.1633], ["O", "1a", 0.3506, 0.995, 0.5032], ["O", "1a", 0.3589, 0.0931, 0.8062], ["O", "1a", 0.3783, 0.8299, 0.2862], ["O", "1a", 0.3981, 0.8766, 0.9935], ["O", "1a", 0.4591, 0.5548, 0.2874], ["O", "1a", 0.472, 0.6033, 0.9941], ["O", "1a", 0.5162, 0.3654, 0.5058], ["O", "1a", 0.5362, 0.4494, 0.8069], ["O", "1a", 0.671, 0.8043, 0.8425], ["O", "1a", 0.7176, 0.2739, 0.8073], ["O", "1a", 0.7286, 0.4719, 0.3519], ["O", "1a", 0.736, 0.9111, 0.2895], ["O", "1a", 0.8859, 0.2634, 0.3477], ["O", "1a", 0.9045, 0.3747, 0.6417], ["O", "1a", 0.9592, 0.1223, 0.1583], ["O", "1a", 0.9756, 0.1761, 0.8466]], "relaxed_in": "r²SCAN+U (U = 2.3 eV on Co and 1 eV on V)", "before_relaxation": {"source": "a calculated one from the Materials Project", "space_group": "R3", "cell": {"a": 8.227, "c": 21.326}, "sites": [["Co", "3a", 0, 0, 0], ["V", "3a", 0, 0, 0.2183], ["V", "3a", 0, 0, 0.4947], ["V", "3a", 0, 0, 0.7127], ["P", "9b", 0.0053, 0.2792, 0.1035], ["P", "9b", 0.006, 0.7197, 0.6063], ["O", "9b", 0.0004, 0.8159, 0.5456], ["O", "9b", 0.0087, 0.1861, 0.4455], ["O", "9b", 0.0679, 0.2143, 0.7592], ["O", "9b", 0.0774, 0.2153, 0.0497], ["O", "9b", 0.1542, 0.4772, 0.8319], ["O", "9b", 0.155, 0.6738, 0.9333], ["O", "9b", 0.189, 0.7295, 0.3273], ["O", "9b", 0.1984, 0.7464, 0.6143]]}}, "values": {"formation_energy_eV_per_atom": -2.266, "energy_above_hull_meV_per_atom": 38, "band_gap_eV": 1.55, "gap_is_direct": false, "least_direct_gap_eV": 1.57, "density_g_per_cm3": 3.04, "volume_Å3_per_atom": 12.55, "magnetic_order": "ferromagnetic", "kind_of_order_is_decided_in_this_method": false, "net_moment_μB_per_formula_unit": 4.0, "dimensions_of_bonding": 3, "is_polar": true, "nearest_neighbours_Å": {"P–O": 1.49, "V–O": 1.8, "Co–O": 1.91}, "neighbours": {"Co": "6 O at 1.91 to 2.00 Å [CoO₆ octahedron]", "V1, V2 and V3": "6 O at 1.80 to 1.91 Å [VO₆ octahedron]", "P1, P2, P3, P4, P5 and P6": "4 O at 1.49 to 1.56 Å", "O1, O2, O8, O17, O23 and O24": "1 P at 1.49 to 1.51 Å and 1 Co at 1.91 to 2.00 Å (P–O–Co 139 to 145°)", "O3, O4, O5, O6, O7, O9, O10, O11, O12, O13, O14, O15, O16, O18, O19, O20, O21 and O22": "1 P at 1.53 to 1.56 Å and 1 V at 1.80 to 1.91 Å (P–O–V 144 to 159°)"}, "lowest_mixture_of_other_formulas": [{"formula": "VO(PO4)", "space_group": "P4/n", "share_of_atoms": 0.618, "formation_energy_eV_per_atom": -2.397, "structure_is_from": "the Materials Project"}, {"formula": "CoP3O9", "space_group": "Pbcm", "share_of_atoms": 0.382, "formation_energy_eV_per_atom": -2.154, "structure_is_from": "the Materials Project"}], "energy_above_that_mixture_meV_per_atom": 38}, "notes_on_the_results": {"notes": ["Another state ties with parallel spins, which are shown by convention.", "The crystal's relaxation began in space group R3 with 34 atoms in the primitive cell, and didn't keep that symmetry.", "Through its 6 O, Co shares corners with 6 P. Through its 6 O, each V shares corners with 6 P. Through its 4 O, each P shares corners with 1 Co and 3 V.", "Another structure of this formula, one from the Materials Project in space group R3, is level with the crystal, and has nearly the same volume.", "The magnetic order is undecided, since the lowest states are too close to rank with confidence. The spins lie 8.3 Å or more apart and hardly couple, so they would be paramagnetic at all but the lowest temperatures.", "Occupations of the d shells' natural orbitals, out of 1 for each spin, with U = 2.3 eV on Co and 1 eV on V: Co, majority 1.00 × 3, 0.99 × 2 and minority 1.00, 0.32, 0.19, 0.14, 0.12; V2, 0.34 × 2, 0.29, 0.28 × 2 in both spins; V3, majority 0.34 × 2, 0.29 × 2, 0.28 and minority 0.34 × 2, 0.28, 0.27 × 2; V1, 0.35 × 2, 0.29, 0.27, 0.26 in both spins.", "The electrons with a U may settle in several states, and this is the lowest that a search found in this cell. The orbitals with a U have less symmetry than the starting structure, and the atoms were free to follow.", "The band gap is indirect, from a point near k = (0.1, −0.24, 0.25) to the zone-boundary point k = (0, 0, 0.5). At their nearest, the two edges' k-points lie 0.30 Å⁻¹ apart. Both edges of the gap belong to the majority spin. The least direct gap within one spin lies at a point near k = (0.11, −0.33, 0.23). Here k is in the reciprocal axes of the conventional cell."]}, "run_times": {"relaxation_and_ground_state": ["The learned potential PET-OMat, first guess at the structure, which DFT may not use (34 atoms): 16 s on 4 vCPUs (AMD EPYC).", "r²SCAN+U single point (34 atoms, 3×3×3 k-mesh, spin-polarised): 61 s on 4 vCPUs (AMD EPYC 9R45).", "r²SCAN+U search for the lowest filling of the orbitals, 3 runs (34 atoms, spin-polarised, light settings): from 1.8 min (8 k-points) to 33 min (9 k-points) on 4 vCPUs, summing to 38 min.", "r²SCAN+U single point, 3 runs (34 atoms, 3×3×3 k-mesh, spin-polarised): 72 s to 1.7 min each on 4 vCPUs, summing to 4.2 min.", "r²SCAN+U relaxation (34 atoms, 3×3×3 k-mesh, spin-polarised, 16 steps): 3.4 min on 16 vCPUs (AMD EPYC).", "r²SCAN+U relaxation, 4 runs: from 39 s (34 atoms, 120 k-points, 2 steps) to 7.5 min (68 atoms, 60 k-points, spin-polarised, 2 steps) on 16 vCPUs, summing to 13 min.", "r²SCAN+U relaxation (34 atoms, 3×3×3 k-mesh, spin-polarised, 17 steps): 16 s on one H100 GPU.", "r²SCAN+U relaxation (34 atoms, 3×3×3 k-mesh, 9 steps): 1.9 min on 4 vCPUs (Intel Xeon 6975P-C).", "r²SCAN+U single point, 16 runs: from 22 s (34 atoms, 3×3×3 k-mesh, light settings) to 4.8 min (68 atoms, 12 k-points, spin-polarised, light settings) on 4 vCPUs, summing to 33 min.", "r²SCAN+U single point (34 atoms, 3×3×3 k-mesh, spin-polarised): 28 s on 16 vCPUs (AMD EPYC).", "r²SCAN+U single point with band energies (34 atoms, 5×5×5 k-mesh, bands at 119 k-points, spin-polarised): 8 s on one H100 GPU.", "r²SCAN+U single point with band energies, 2 runs (34 atoms, 5×5×5 k-mesh, spin-polarised): 85 s (bands at 30 k-points) and 1.8 min (bands at 90 k-points) on 16 vCPUs.", "Together these used 11 vCPU-hours and 23 s of an H100."]}}